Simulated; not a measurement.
{"formula": "BiPS4", "space_group": "Ibca", "property": "point defect", "of": {"defect": "O on S's site", "site": ["S", "16f", 0.2404, 0.1738, 0.0864]}, "method": {"name": "HSE06 supercell at one k-point, with the atoms held where r²SCAN+rVV10 left them after a search in PBEsol, and corrected for its size", "program": "VASP 6.6.1, with our DFT code for the band gap and the permittivities, and pydefect 0.10.1 for the correction", "known_error": "This sort of defect wasn't checked systematically, but donors' levels deeper than 0.1 eV were 0.3 eV from measured ones on average, and anion vacancies' 0.5 eV."}, "notes": ["An electron that might trap itself beside it wasn't sought. Only the nearest neighbours are listed, so longer bonds may be left out.", "The remaining notes are on the crystal's structure and ground state.", "Without spin–orbit coupling, the gap in r²SCAN+rVV10 of a compound of Pb, Bi or Po can be far wider than the real one, as it is in PbTe and Bi₂Te₃.", "With spin–orbit coupling a gap in r²SCAN+rVV10 is usually too narrow, so it needn't be nearer the real one than the gap without."], "caution": "Some of these results are doubtful; see the notes after them.", "structure": {"cell": {"a": 11.058, "b": 10.6, "c": 19.535}, "sites": [["Bi", "8e", 0, 0.25, 0.1059], ["Bi", "8e", 0, 0.25, 0.3624], ["P", "8c", 0.0366, 0, 0.25], ["P", "8d", 0.25, 0.2814, 0], ["S", "16f", 0.0707, 0.0046, 0.6646], ["S", "16f", 0.0958, 0.1108, 0.4964], ["S", "16f", 0.1409, 0.1584, 0.2578], ["S", "16f", 0.2404, 0.1738, 0.0864]], "relaxed_in": "r²SCAN+rVV10", "starting_structure": "a measured one from the Crystallography Open Database"}, "values": {"host_band_gap_eV": 2.29, "stable_charges": [2, 0], "transition_levels": [{"charges": "+2/0", "above_valence_band_eV": 0.97, "below_conduction_band_eV": 1.32}]}, "ground_state": {"method": "r²SCAN+rVV10", "program": "our DFT code", "energy_above_hull_meV_per_atom": 0, "magnetic_order": "none"}, "notes_on_the_results": {"notes": ["Charges from +2 to −2 were calculated, in a supercell of 48 atoms whose images lie 10.6 Å apart. There, at one mean-value k-point, away from Γ, VASP relaxed 19 defect structures with PBEsol, and then, with r²SCAN+rVV10, the best at each charge that the defect held. A relaxation stops, often at its first step in the second functional, once it is predicted to gain under 4 meV more in the first or 8 meV in the second, and that gain is counted. One that runs out of steps may have up to 50 meV left. The size correction (after Kumagai and Oba) uses a static permittivity taken as 25 to 96 by axis. In our DFT code's perturbation theory with r²SCAN a polar vibration is too near zero in frequency to fix the permittivity, and that vibration is taken as real and very soft. Of three sites it is on the one that is lowest at a charge of 0, by 0.09 and 0.15 eV in PBEsol. Its other charges were started only there, and on another site its levels may differ. Of the four sites that S has, only three were calculated.", "VASP then ran HSE06 on six of the defect's structures and on the perfect cell, with the atoms held. Those are the states that were stable in r²SCAN or might become so, and the hybrid hasn't tested any other charge. The valence-band top is the perfect cell's highest level, moved by r²SCAN's step from its k-point to the true top, and the gap of 2.3 eV is HSE06's by our DFT code. These values leave out spin–orbit coupling, which narrows the ground state's gap by 0.38 eV.", "As the Fermi level rises through the gap, the defect's charge goes from +2 to 0. (+2/0) lies 0.97 eV above the valence-band top and 1.32 eV below the conduction-band bottom. It takes more than one electron at once (negative U), and there the charge +1 lies 0.74 eV higher. No negative state was found to be stable in the gap (though the crossing (0/−1) lies only 0.32 eV inside the conduction band).", "Counting from the valence-band top, the study from r²SCAN+rVV10's energies, in the same gap, has (+2/0) at 0.88 eV.", "At a charge of 0, it has 1 P at 1.55 Å and 1 Bi at 2.33 Å, where S had 1 P at 2.04 Å and 1 Bi at 2.80 Å, and lies 0.5 Å off the site. At a charge of +2, it has 1 P at 1.52 Å and 1 Bi at 2.40 Å, where S had 1 P at 2.04 Å and 1 Bi at 2.80 Å, and lies 1.2 Å off the site, and one S atom has moved 1.0 Å away from the defect's site, and two S have formed a bond of 2.05 Å.", "At a charge of +2 at least one starting structure didn't settle, or rearranged the whole cell, and is left out.", "The remaining notes are on the crystal's structure and ground state.", "An estimate puts this formula's other structure higher. It rests on a stored DFT result in our DFT code's r²SCAN+D4, shifted by a fit to the scale of our DFT code's r²SCAN+rVV10. Only the shift depends on a structure that a learned potential relaxed.", "The ground state's band edges weren't searched for again with spin–orbit coupling, so its gap with that may be too wide."]}, "run_times": {"this_property": ["Our DFT code, r²SCAN single point (48 atoms, 12 k-points): 49 s on 4 vCPUs (AMD EPYC).", "Our DFT code, r²SCAN single point (48 atoms, 32 k-points): 18 s on 16 vCPUs (AMD EPYC).", "Our DFT code, r²SCAN single point with band energies, 4 runs (48 atoms): from 14 s (12 k-points, bands at 4 k-points) to 41 s (12 k-points, bands at 37 k-points) on 16 vCPUs (AMD EPYC), summing to 89 s.", "Our DFT code, HSE06 single point with band energies (48 atoms, 9 k-points, bands at 2 k-points): 4.8 min on 32 vCPUs (AMD EPYC).", "Our DFT code, r²SCAN DFPT Γ-point phonons, permittivity and Born charges with their ground state (48 atoms, 16 k-points, further k-points of its own for the field's response): 6.0 min on 16 vCPUs (AMD EPYC).", "Our DFT code, r²SCAN DFPT Γ-point phonons with their ground state (48 atoms, 72 k-points): 21 min on 16 vCPUs (AMD EPYC).", "pydefect, finite-size charge corrections, 29 runs: 2 to 6 s each on 4 vCPUs (AMD EPYC), summing to 74 s.", "Its runs, timed or not, include those on the perfect crystal, and the semilocal search for the defect's structures."]}}